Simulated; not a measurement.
{"formula": "FeGeAsO", "space_group": "P4/nmm", "property": "surface energy and work function", "of": {"face": "(1 0 1)", "termination": "FeGeO, with As at 0.63 Å beneath it as cut"}, "method": {"name": "r²SCAN+rVV10 on a slab", "program": "dft"}, "notes": ["The cut breaks 5.0 Fe–O (2.06 Å) and 5.0 Ge–As (2.54 Å) bonds per nm², for the two new faces together.", "The slab is bare and stoichiometric. A learned potential (PET-OMat) chose its cut and starting positions, from which r²SCAN+rVV10 relaxed it.", "The remaining notes are on the crystal's structure and ground state.", "r²SCAN+rVV10 can give a metal moments that are too large, or that the real one lacks, and can choose the wrong order."], "caution": "Some of these results are doubtful; see the notes after them.", "values": {"surface_energy_J_per_m2": null, "work_function_eV": null}, "structure": {"origin_choice": 2, "cell": {"a": 4.118, "c": 8.888}, "sites": [["Fe", "2c", 0.25, 0.25, 0.4969], ["Ge", "2a", 0.75, 0.25, 0], ["As", "2c", 0.25, 0.25, 0.8326], ["O", "2b", 0.75, 0.25, 0.5]], "relaxed_in": "r²SCAN+rVV10", "starting_structure": "a calculated one from the Open Quantum Materials Database", "slab": {"atoms": 64, "thickness_A": 14.9, "surface_cell": {"a": 8.24, "b": 9.8, "gamma": 90.2}}}, "ground_state": {"method": "r²SCAN+rVV10", "program": "dft", "energy_above_hull_meV_per_atom": 460, "magnetic_order": "antiferromagnetic"}, "notes_on_the_results": {"notes": ["More than 3.5 Å below the face, neighbouring atoms move 0.7 Å against each other as the slab relaxes, so it may no longer be a piece of this crystal. The relaxed slab lies lower in energy than the crystal. So its figures are unreliable, and none is given as a value.", "The remaining notes are on the crystal's structure and ground state.", "In its magnetic order, a distortion strains the crystal by up to 0.4%, which is averaged out in the structure that is given."], "on_the_method": {"known_error": "None applies, since it gives no value."}}, "run_times": {"this_property": ["The learned potential PET-OMat, first guess at the structure, which DFT may not use (16 atoms): 8 s on 4 vCPUs (AMD EPYC).", "The learned potential PET-OMat, screening and relaxations of candidate slabs, 4 runs: from 10 s (at most 109 atoms) to 9.4 min (at most 96 atoms, 9 faces) on 16 vCPUs (AMD EPYC), summing to 13 min.", "r²SCAN+rVV10 relaxation in a fixed cell, 3 runs (spin-polarised, cell with vacuum): from 1.9 min (32 atoms, 49 k-points, 5 steps) to 17 min (64 atoms, 20 k-points, 15 steps) on 16 vCPUs (Intel Xeon), summing to 35 min.", "r²SCAN+rVV10 single point, 6 runs (spin-polarised): from 78 s (16 atoms, 800 k-points) to 4.0 min (16 atoms, 672 k-points) on 16 vCPUs, summing to 16 min.", "Together these used 17 vCPU-hours.", "These runs were for 3 cuts of its faces together."]}}